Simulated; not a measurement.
{"formula": "MgO", "crystal": "MgO", "space_group": "Fm-3m", "property": "how much a point defect lowers the lattice thermal conductivity", "of": {"defect": "C on O's site", "site": "4b (0.5, 0.5, 0.5)", "charge": 4, "unpaired_electrons": 0, "guest's_distance_from_that_site_in_r²SCAN_Å": 1.76, "masses_amu": {"C": 12.0, "O": 16.0}, "1e20_per_cm3_as_percent_of_the_atoms": 0.092}, "series": ["Defects on O's site in MgO, at a charge of +4, as scatterers of heat", "C on O's site in MgO, at each charge, as a scatterer of heat", "C on O's site in different crystals, at a charge of +4, as a scatterer of heat"], "method": {"programs": "VASP 6.6.1 for the forces, phono3py 4.13 for three-phonon scattering and the Boltzmann equation, FourPhonon 1.3 for four-phonon scattering, and our own scripts for the sum over the three lowest branches, isotope scattering (by Tamura's formula), relaxations, force constants and T-matrix", "steps": ["The defect's spin and starting structure were taken from a separate search of ours in VASP, among several structures. By that search's energies in r²SCAN, set against HSE06's band edges, this is its stable charge for Fermi levels from 0.14 to 1.56 eV above the valence-band top, in a gap of 6.54 eV.", "It was relaxed in r²SCAN in supercells of 64 and 216 sites, and from r²SCAN's structure in HSE06 and in PBEsol in 64, each at that method's own lattice constants, in a uniform background charge. Since one k-point can distort a defect in the small supercell, r²SCAN relaxed it there with 4 symmetric ones, and the force that one alone then leaves was taken out of the other two methods' relaxations. Its distances and stretching constants are given for the large supercell in r²SCAN, and for the small one in the other two.", "In each of those, force constants were calculated for the guest and its first neighbours, and for any far-moved or spin-bearing atoms and their neighbours, by moves of ±0.02 Å, with symmetry used for equivalent atoms. In r²SCAN's small supercell that was done for the nearest 32 atoms, out to about the second neighbours, and every method takes the outer ones' part from there. HSE06 and PBEsol take the change from the small supercell to the large one from r²SCAN. Further out, to about 8 Å, the change in the force constants comes from the defect's strain and the pure crystal's third-order constants.", "Each phonon's rate of scattering is the T-matrix's, which holds to all orders for one defect in an endless crystal (after Mingo and others, 2010). It's averaged over the defect's orientations, multiplied by the concentration, and added to the phonon's other rates. A rate that is given for a frequency is a weighted mean over the phonons within about 12% of it, each scaled to it as the fourth power (or within about 20% and as the square, for the pure crystal's). So near a sharp resonance it can be far from the rate at that very frequency. Mass and bonds interfere, so their separate parts don't add up to the whole. A resonance here is a frequency at which one scattering channel's phase shift rises through an odd multiple of π/2, where that channel scatters as strongly as it can. It may be sharp or very broad, and is counted only if the shift goes on by at least 0.1π before it falls back. The shifts are found with the crystal's spectrum smoothed over about 0.2% of its highest frequency, so a resonance that needs a sharper feature of that spectrum, such as a flat band's edge, isn't counted. In 200 tests on coarser grids of frequencies and wavevectors, 96% gave the same result within 3%. In the others the lowest resonance moved by up to 60%, or was found on only one grid.", "The pure crystal was relaxed in each method, at 0 K and with no thermal expansion. HSE06's was relaxed in r²SCAN with the hybrid's change in the forces and stress added, as found in a supercell of 64 atoms.", "Its harmonic force constants come from moving each atom by ±0.02 Å, in r²SCAN in a supercell of 216 atoms. HSE06's and PBEsol's are those, plus the method's own difference from r²SCAN in 64 atoms. Each supercell has one k-point, away from Γ, and a cutoff of 420 eV. The dipoles' long-range part has VASP's Born charges in PBEsol, and the electronic permittivity in r²SCAN from our DFT code. It's multiplied by 1.01 in HSE06 and 0.92 in PBEsol, as fitted to their distant force constants.", "Its third- and fourth-order constants were fitted to the forces in small, randomly shaken supercells, in r²SCAN and in PBEsol. HSE06 has no fit of its own. It takes r²SCAN's, with the third order multiplied by 0.98, the ratio of the two methods' cubic forces in one shaken supercell.", "The conductivity is the lattice's alone, with three-phonon, four-phonon and natural isotope scattering, and is a mean over directions unless one is named. Relaxation times were summed over a mesh of 29,791 wavevectors, except in the three lowest branches, which our own script summed over 6,000 distinct ones that crowd towards Γ. There the three- and four-phonon rates are interpolated, with the three-phonon ones near Γ calculated on meshes two and four times as fine. For longer waves than were calculated, both are taken to fall as the square of the frequency. What the full solution of the Boltzmann equation adds to the relaxation times' result was taken from a mesh of 9,261 wavevectors, and the tunnelling between branches was added."], "known_error": "This method missed our pass mark against measurements at 300 K. For 11 impurities that give few free carriers, r²SCAN's added thermal resistivity is typically off by a factor of 1.6, either way, where the mark was 1.5. The worst three are off by 2.5 to 3, and the conductivity itself typically by 22%. Of 21 pairs of their samples that differ clearly, 15 are in the right order. A twelfth impurity gave no result. No oxide is in that check. It's much worse for dopants that give free carriers. For five in Si, 3C-SiC and GaN, the measured added resistivity is typically four times r²SCAN's, and can be far more, probably because the carriers' own scattering is left out. So these values aren't those of a crystal with that many free carriers. The change in the force constants is cut off beyond the nearest atoms, in every method alike. Against r²SCAN's own forces for a frozen sound wave, on ten dopants, that put the bonds' part of the scattering off by about 10% in the middle of the acoustic band, and by a typical factor of 1.5 (2.7 at worst) at the lowest frequencies tested, either way. Against published calculations of 12 defects, r²SCAN's added resistivity is within 40% for nine. For three shallow dopants it's about two to four times smaller than theirs, which we haven't explained."}, "results": {"r²SCAN": {"mean_conductivity_at_300_K_without_free_carriers_W_per_m_K": {"pure": 50.4, "1e17 per cm³": 50.3, "1e18 per cm³": 49.9, "1e19 per cm³": 46.2, "1e20 per cm³": 29.4, "1e21 per cm³": 10.4}, "defects_per_cm3_that_lower_it_by": {"a tenth": 1.3e+19, "half": 1.5e+20}, "with_1e20_defects_per_cm3": {"fall_at_300_K_percent": 42, "added_thermal_resistivity_at_300_K_m_K_per_kW": 14, "conductivity_at_300_K_with_part_of_the_scattering_W_per_m_K": {"the change of mass alone": 50.1, "the change of the bonds alone": 29.4}, "other_conductivities_W_per_m_K": {"at 200 K": {"pure": 81.8, "with_defects": 39.2}, "at 400 K": {"pure": 36.0, "with_defects": 23.8}, "at 600 K": {"pure": 22.3, "with_defects": 17.0}, "with boundaries that limit free paths to 20 nm, at 300 K": {"pure": 19.7, "with_defects": 13.3}, "with boundaries that limit free paths to 100 nm, at 300 K": {"pure": 32.9, "with_defects": 19.1}, "with boundaries that limit free paths to 1000 nm, at 300 K": {"pure": 44.2, "with_defects": 24.7}}, "below_which_half_of_the_heat_is_carried_by_relaxation_times_at_300_K": {"frequency_THz": {"pure": 6.9}, "free_path_nm": {"pure": 33}}, "mean_scattering_rates_of_phonons_at_300_K_per_ns": {"2 THz": {"by_the_defects": 12, "by_their_mass_alone": 0.0022, "by_their_bonds_alone": 12, "in_the_pure_crystal": 55}, "3 THz": {"by_the_defects": 52, "by_their_mass_alone": 0.01, "by_their_bonds_alone": 52, "in_the_pure_crystal": 140}, "4 THz": {"by_the_defects": 160, "by_their_mass_alone": 0.03, "by_their_bonds_alone": 180, "in_the_pure_crystal": 300}, "6 THz": {"by_the_defects": 250, "by_their_mass_alone": 0.12, "by_their_bonds_alone": 240, "in_the_pure_crystal": 330}, "8 THz": {"by_the_defects": 320, "by_their_mass_alone": 0.18, "by_their_bonds_alone": 320, "in_the_pure_crystal": 370}, "12 THz": {"by_the_defects": 330, "by_their_mass_alone": 8.1, "by_their_bonds_alone": 330, "in_the_pure_crystal": 540}}}, "lowest_resonance": {"frequency_THz": 4.7}, "the_guest's_neighbours": [{"to": "3 O", "distance_Å": 1.47, "stretching_constant_eV_per_Å2": 10.4}, {"to": "3 Mg", "distance_Å": 2.14, "stretching_constant_eV_per_Å2": 7.4}, {"to": "1 Mg", "distance_Å": 2.23, "stretching_constant_eV_per_Å2": 5.8}, {"to": "3 Mg", "distance_Å": 3.6, "stretching_constant_eV_per_Å2": 0.4}], "O's_neighbours_in_the_pure_crystal": [{"to": "6 Mg", "distance_Å": 2.1, "stretching_constant_eV_per_Å2": 1.4}], "principal_stiffnesses_against_moving_that_atom_alone_eV_per_Å2": {"C": [24.3, 24.3, 32.0], "O in the pure crystal": [12.7, 12.7, 12.7]}}, "HSE06": {"mean_conductivity_at_300_K_without_free_carriers_W_per_m_K": {"pure": 51.2, "1e17 per cm³": 51.2, "1e18 per cm³": 50.8, "1e19 per cm³": 47.0, "1e20 per cm³": 29.9, "1e21 per cm³": 10.4}, "defects_per_cm3_that_lower_it_by": {"a tenth": 1.3e+19, "half": 1.5e+20}, "with_1e20_defects_per_cm3": {"fall_at_300_K_percent": 42, "added_thermal_resistivity_at_300_K_m_K_per_kW": 14, "conductivity_at_300_K_with_part_of_the_scattering_W_per_m_K": {"the change of mass alone": 51.0, "the change of the bonds alone": 29.8}, "other_conductivities_W_per_m_K": {"at 200 K": {"pure": 83.3, "with_defects": 39.5}, "at 400 K": {"pure": 36.7, "with_defects": 24.2}, "at 600 K": {"pure": 22.6, "with_defects": 17.2}, "with boundaries that limit free paths to 20 nm, at 300 K": {"pure": 19.8, "with_defects": 13.4}, "with boundaries that limit free paths to 100 nm, at 300 K": {"pure": 33.2, "with_defects": 19.2}, "with boundaries that limit free paths to 1000 nm, at 300 K": {"pure": 44.8, "with_defects": 25.0}}, "below_which_half_of_the_heat_is_carried_by_relaxation_times_at_300_K": {"frequency_THz": {"pure": 6.8}, "free_path_nm": {"pure": 34}}, "mean_scattering_rates_of_phonons_at_300_K_per_ns": {"2 THz": {"by_the_defects": 13, "by_their_mass_alone": 0.0022, "by_their_bonds_alone": 13, "in_the_pure_crystal": 53}, "3 THz": {"by_the_defects": 56, "by_their_mass_alone": 0.011, "by_their_bonds_alone": 57, "in_the_pure_crystal": 130}, "4 THz": {"by_the_defects": 180, "by_their_mass_alone": 0.031, "by_their_bonds_alone": 220, "in_the_pure_crystal": 290}, "6 THz": {"by_the_defects": 250, "by_their_mass_alone": 0.12, "by_their_bonds_alone": 240, "in_the_pure_crystal": 330}, "8 THz": {"by_the_defects": 320, "by_their_mass_alone": 0.18, "by_their_bonds_alone": 320, "in_the_pure_crystal": 370}, "12 THz": {"by_the_defects": 330, "by_their_mass_alone": 8.1, "by_their_bonds_alone": 330, "in_the_pure_crystal": 540}}}, "lowest_resonance": {"frequency_THz": 4.6}, "the_guest's_neighbours": [{"to": "3 O", "distance_Å": 1.45, "stretching_constant_eV_per_Å2": 12.4}, {"to": "3 Mg", "distance_Å": 2.12, "stretching_constant_eV_per_Å2": 7.9}, {"to": "1 Mg"}, {"to": "3 Mg", "distance_Å": 3.6, "stretching_constant_eV_per_Å2": 0.6}], "O's_neighbours_in_the_pure_crystal": [{"to": "6 Mg", "distance_Å": 2.1, "stretching_constant_eV_per_Å2": 1.3}], "principal_stiffnesses_against_moving_that_atom_alone_eV_per_Å2": {"C": [27.9, 27.9, 33.8], "O in the pure crystal": [12.8, 12.8, 12.8]}}, "PBEsol": {"mean_conductivity_at_300_K_without_free_carriers_W_per_m_K": {"pure": 50.5, "1e17 per cm³": 50.5, "1e18 per cm³": 50.1, "1e19 per cm³": 46.1, "1e20 per cm³": 28.5, "1e21 per cm³": 9.61}, "defects_per_cm3_that_lower_it_by": {"a tenth": 1.2e+19, "half": 1.4e+20}, "with_1e20_defects_per_cm3": {"fall_at_300_K_percent": 44, "added_thermal_resistivity_at_300_K_m_K_per_kW": 15, "conductivity_at_300_K_with_part_of_the_scattering_W_per_m_K": {"the change of mass alone": 50.3, "the change of the bonds alone": 28.5}, "other_conductivities_W_per_m_K": {"at 200 K": {"pure": 81.1, "with_defects": 37.2}, "at 400 K": {"pure": 36.2, "with_defects": 23.3}, "at 600 K": {"pure": 22.3, "with_defects": 16.7}, "with boundaries that limit free paths to 20 nm, at 300 K": {"pure": 20.0, "with_defects": 13.2}, "with boundaries that limit free paths to 100 nm, at 300 K": {"pure": 33.5, "with_defects": 18.9}, "with boundaries that limit free paths to 1000 nm, at 300 K": {"pure": 44.8, "with_defects": 24.2}}, "below_which_half_of_the_heat_is_carried_by_relaxation_times_at_300_K": {"frequency_THz": {"pure": 6.9}, "free_path_nm": {"pure": 30}}, "mean_scattering_rates_of_phonons_at_300_K_per_ns": {"2 THz": {"by_the_defects": 15, "by_their_mass_alone": 0.0024, "by_their_bonds_alone": 15, "in_the_pure_crystal": 55}, "3 THz": {"by_the_defects": 64, "by_their_mass_alone": 0.011, "by_their_bonds_alone": 65, "in_the_pure_crystal": 150}, "4 THz": {"by_the_defects": 220, "by_their_mass_alone": 0.034, "by_their_bonds_alone": 270, "in_the_pure_crystal": 290}, "6 THz": {"by_the_defects": 260, "by_their_mass_alone": 0.14, "by_their_bonds_alone": 250, "in_the_pure_crystal": 310}, "8 THz": {"by_the_defects": 310, "by_their_mass_alone": 0.2, "by_their_bonds_alone": 310, "in_the_pure_crystal": 350}, "12 THz": {"by_the_defects": 340, "by_their_mass_alone": 9.5, "by_their_bonds_alone": 340, "in_the_pure_crystal": 550}}}, "lowest_resonance": {"frequency_THz": 4.5}, "the_guest's_neighbours": [{"to": "3 O", "distance_Å": 1.46, "stretching_constant_eV_per_Å2": 10.3}, {"to": "3 Mg", "distance_Å": 2.13, "stretching_constant_eV_per_Å2": 7.6}, {"to": "1 Mg"}, {"to": "3 Mg", "distance_Å": 3.61, "stretching_constant_eV_per_Å2": 0.7}], "O's_neighbours_in_the_pure_crystal": [{"to": "6 Mg", "distance_Å": 2.1, "stretching_constant_eV_per_Å2": 1.3}], "principal_stiffnesses_against_moving_that_atom_alone_eV_per_Å2": {"C": [24.5, 24.5, 30.3], "O in the pure crystal": [11.9, 11.9, 11.9]}}}, "structure": {"host": {"cell_in_Å": {"r²SCAN": {"a": 4.193}, "HSE06": {"a": 4.197}, "PBEsol": {"a": 4.208}}, "sites_in_r²SCAN": [["Mg", "4a", 0.0, 0.0, 0.0], ["O", "4b", 0.5, 0.5, 0.5]], "starting_structure": "a measured one from the Crystallography Open Database"}, "the_guest's_place_in_r²SCAN_as_fractions_of_the_cell": [0.258, 0.258, 0.742], "nearby_atoms_in_r²SCAN_in_Å_from_the_guest_with_x_along_a_and_y_in_the_plane_of_a_and_b": [["C", 0.0, 0.0, 0.0], ["O", -0.88, -0.88, -0.77], ["O", 0.78, -0.88, 0.88], ["O", -0.88, 0.78, 0.88], ["Mg", 1.2, -1.3, -1.2], ["Mg", 1.2, 1.2, 1.3], ["Mg", -1.3, 1.2, -1.2], ["Mg", -1.29, -1.29, 1.29]]}, "notes": {"on all the methods": ["These values are for this defect alone, spread at random, with no clusters or precipitates. The higher concentrations may be far more than the crystal can dissolve.", "A charged defect comes with free carriers or with other defects that balance its charge, and their own scattering is left out, as is any heat that carriers conduct. For a shallow dopant, the free carriers can scatter more than the dopant does.", "The charge's pull on the ions is included only within the supercell. In 16 tests in r²SCAN, carrying it on to 11 Å by Coulomb's law typically raised the added resistivity by about 10% (from −4 to +21%), so it's probably a little low here, unless other charges screen that pull. The rates at the lowest frequencies typically rose by half, and at most nearly threefold, while some others fell. In 56 more tests it moved the lowest resonance by over 10% in about a tenth, and at most by a factor of two.", "In r²SCAN the guest has moved 1.8 Å off the site of the O that it replaces, so it isn't a plain substitution, and is more like an interstitial beside a vacancy.", "Spin–orbit coupling is left out.", "In r²SCAN, the added resistivity at 1e20 per cm³ changes by 0.81% without the finest mesh of wavevectors, by relaxation times, and by 1.4% if the second neighbours' own force constants come from the strain alone.", "The pure crystal's own force constants and scattering rates were calculated once beforehand, in 138 core-hours, which the runs below leave out.", "VASP prints its BRMIX warning once in a charged cell's first, rough run, since that starts from neutral atoms' density. That one is harmless."]}, "run_times": ["r²SCAN relaxation in VASP, 3 runs (64 to 216 atoms): 509 to 1,839 s each on 32 vCPUs (AMD EPYC).", "r²SCAN relaxation in VASP (64 atoms): 62 s on 16 vCPUs (AMD EPYC).", "r²SCAN force constants in VASP (64 atoms): 1,797 s on 16 vCPUs (AMD EPYC).", "the change in the force constants, and the supercell's stability, 8 runs: 1 to 2 s each on 4 vCPUs (AMD EPYC, Intel Xeon).", "r²SCAN force constants in VASP, 4 runs (216 atoms): 1,478 to 3,537 s each on 32 vCPUs (AMD EPYC, Intel Xeon).", "the T-matrix, and the Boltzmann equation in phono3py, 3 runs: 411 to 429 s each on 16 vCPUs (Intel Xeon).", "the scattering's phase shifts, for any resonances, 3 runs: 90 to 95 s each on 16 vCPUs (AMD EPYC, Intel Xeon).", "HSE06 relaxation in VASP (64 atoms): 301 s on 16 vCPUs (AMD EPYC).", "HSE06 force constants in VASP (64 atoms): 2,404 s on 16 vCPUs (AMD EPYC).", "PBEsol relaxation in VASP (64 atoms): 88 s on 16 vCPUs (Intel Xeon).", "PBEsol force constants in VASP (64 atoms): 597 s on 16 vCPUs (AMD EPYC)."]}